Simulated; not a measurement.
{"formula": "TbRhZn", "space_group": "Pnma", "property": "optical response and colour of a metal", "method": {"name": "r²SCAN", "program": "our DFT code", "known_error": "In our tests on 21 metals, its reflectance near 633 nm missed the measured one by 4 percentage points in the median, but by 19 to 28 in copper, TiN and AuAl₂, and in an earlier test by 38 in VN."}, "notes": ["The spectrum is that of independent particles, without local fields or spin–orbit coupling. The free electrons' damping isn't calculated, but taken as 0.1 eV. The transitions between bands are smeared by 0.1 eV, and their lifetimes, which would smooth peaks and dips, are left out.", "A reflectance is a flat surface's at normal incidence, and the colour is that of its mirror reflection in daylight. They and ε are means over polarisations. The film is free-standing and has that mean ε, and the sunlight is AM1.5G. The sphere is far smaller than the wavelength, and a value for a range is a mean over photon energy. The dip is the lowest clear local minimum from 390 to 750 nm, and its place is only rough.", "The 4f electrons of Tb are held in the core, so every transition from or to them is missing.", "The lowest plasmon is taken as the first energy at which ε₁ rises through zero with an ε₂ under 2, or under 5 if that zero is sharp. The strongest peak of energy loss can lie far higher. Over 8 eV ε₁ often grazes zero, so the plasmon can be many eV wide, and another zero could have counted. Its energy hasn't been tested against measurement.", "The remaining notes are on the crystal's structure and ground state.", "Tb is calculated as trivalent, with its 4f electrons held in the core, so their moment and levels are left out. Its PAW file is pslibrary's, regenerated with an added f projector that was set by agreement with VASP."], "values": {"unscreened_plasma_energy_of_free_electrons_eV": 3.97, "least_unscreened_plasma_energy_over_polarisations_eV": 3.05, "polarisation_of_plasmon_and_onset": "along b", "lowest_plasmon_eV": 13.46, "interband_onset_eV": null, "reflectance_percent": {"450 nm": 55, "550 nm": 56, "633 nm": 56, "650 nm": 56}, "permittivity_at_633_nm": {"ε1": -0.88, "ε2": 23}, "dip_in_reflectance": {"wavelength_nm": 440, "reflectance_percent": 54}, "interband_ε2": {"0.5 eV": 71, "0.75 eV": 42, "1 eV": 35, "1.25 eV": 28, "1.5 eV": 24, "2 eV": 22, "3 eV": 16, "5 eV": 5.6}, "plasmonic_quality_−ε1/ε2_at_633_nm": 0.04, "colour_CIELAB": {"L*": 79, "a*": 0, "b*": 1, "C*": 1}, "sunlight_absorbed_by_an_opaque_piece_percent": 40, "daylight_through_a_10_nm_film_percent": 21, "width_of_hyperbolic_range_eV": 0.0, "absorption_of_a_small_sphere_in_water_um2_per_um3": {"400 to 700 nm": 14, "700 to 1350 nm": 5.3}, "mean_interband_ε2_from_800_to_2500_nm": 37}, "structure": {"cell": {"a": 6.931, "b": 4.003, "c": 8.06}, "sites": [["Tb", "4c", 0.0392, 0.25, 0.1851], ["Rh", "4c", 0.2561, 0.25, 0.8779], ["Zn", "4c", 0.1356, 0.25, 0.5636]], "relaxed_in": "r²SCAN", "starting_structure": "a calculated one from the Materials Project"}, "ground_state": {"method": "r²SCAN", "program": "our DFT code", "energy_above_hull_meV_per_atom": 0, "magnetic_order_without_4f_moments": "none"}, "notes_on_the_results": {"notes": ["The free electrons' plasma energy is 3.97 eV (4.1 along a, 4.6 along b and 3.1 along c). The plasmon is given for light polarised along b, where the crystal conducts best. That polarisation's ε₁ first rises through zero at 1.40 eV, but with an ε₂ of 24 that is too damped to count as a plasmon. The lowest zero that is sharp, or has little loss, is the plasmon at 13.46 eV.", "For light polarised along b, the ε₂ of the transitions between bands is already over 1 at 0.3 eV, the lowest energy that is looked at, so no onset is given. A clear window, in which it stays under 1 just above the plasmon, is looked for only where the plasmon lies under 5 eV.", "At 633 nm, by axis, ε is −2.6 + 26i along a, −1.2 + 26i along b and 1.1 + 17i along c. Depending on the polarisation, it reflects 59% along a, 59% along b and 50% along c, a contrast of 10 points by the unrounded values.", "The absorption of a small sphere of it in water has no strong, clear peak between 0.5 and 5 eV, but rises to 93 μm² per μm³ by 5 eV. The sphere's plasmon needs ε₁ near −3.5 and a small ε₂.", "From 1.40 eV to 2.71 eV, ε₁ is negative for one polarisation and positive for another, and that is the widest of several such stretches. But to count as hyperbolic it has to be larger in size than ε₂ in both, and no such range is 0.05 eV wide. Within that stretch it comes nearest at 2.35 eV, where ε is −4.6 + 20i along a, −5.1 + 21i along b and 3.3 + 17i along c."]}, "run_times": {"this_property": ["Our DFT code, r²SCAN single point with independent-particle optics (12 atoms, 270 k-points, 106 empty bands): 47 min on 4 vCPUs (AMD EPYC)."]}}